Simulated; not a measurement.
{"formula": "CaPdP", "space_group": "Pmc2_1", "property": "Bader charges", "method": {"name": "r²SCAN, with Bader's analysis of the density", "program": "our DFT code", "known_error": "In our tests on over 100 crystals, our DFT code's and VASP's mean charges of an element differed by 0.01 e in the median, and by about 0.3 e at most, in perchlorates, where our DFT code's match a calculation with all the electrons."}, "notes": ["Sites are numbered by element in the order of the structure's list, and are given only where an element's atoms differ by 0.05 e or more.", "A Bader charge is not an oxidation state: in a salt it's usually smaller, and in an alloy it also counts how the atoms share the space.", "Our own script averages the atoms' charges, and gives any maximum of the density on a bond between two like atoms of a non-metal or metalloid to those atoms.", "Electrons between the atoms, as in an electride, count as an atom's unless the density has a maximum there."], "caution": "The crystal's structure or ground state is in some doubt; see the notes after the results.", "values": {"mean_charges_e": {"Ca": 1.44, "Pd": -0.53, "P": -0.91}, "charges_of_unlike_sites_e": {"P1": -1.09, "P2": -0.73}, "mean_basin_volumes_Å3": {"Ca": 13.5, "Pd": 22.7, "P": 23.3}}, "structure": {"cell": {"a": 4.286, "b": 8.37, "c": 6.625}, "sites": [["Ca", "2a", 0, 0.0851, 0], ["Ca", "2a", 0, 0.3749, 0.4336], ["Pd", "2b", 0.5, 0.1571, 0.6834], ["Pd", "2b", 0.5, 0.3357, 0.0637], ["P", "2b", 0.5, 0.1198, 0.3148], ["P", "2b", 0.5, 0.4259, 0.7386]], "relaxed_in": "r²SCAN", "starting_structure": "a calculated one from the Open Quantum Materials Database"}, "ground_state": {"method": "r²SCAN", "program": "our DFT code", "energy_above_hull_meV_per_atom": 0, "magnetic_order": "none"}, "notes_on_the_results": {"notes": ["The remaining notes are on the crystal's structure and ground state.", "The ground state's bands, in r²SCAN, touch or overlap only slightly, and that functional can close a real gap."]}, "run_times": {"this_property": ["Our DFT code, r²SCAN single point with Bader charges (12 atoms, 360 k-points): 58 s on 4 vCPUs (AMD EPYC)."]}}